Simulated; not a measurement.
{"formula": "Cs2Zn(SO4)2·6H2O", "space_group": "P2_1/c", "property": "band gap under pressure", "method": {"name": "r²SCAN, from cells of slightly less and more volume with the shape and atoms relaxed, at 0 K", "program": "dft", "known_error": "In our tests of r²SCAN on nine mostly stiff crystals without moments, the gap's dE/d ln V was on average 1.0 eV from the measured one and its dE/dP 7 meV per GPa, though a soft crystal's error per GPa can be many times that."}, "notes": ["The remaining notes are on the crystal's structure and ground state.", "The gap in r²SCAN is typically 20 to 30% too narrow, by our tests."], "values": {"gap_slope_with_pressure_meV_per_GPa": 172, "gap_slope_with_log_volume_eV": -4.64, "least_direct_gap_slope_with_log_volume_eV": -4.69, "hydrostatic_bulk_modulus_GPa": 27.0}, "structure": {"cell": {"a": 6.368, "b": 12.782, "c": 9.282, "beta": 106.84}, "sites": [["Cs", "4e", 0.355, 0.1449, 0.629], ["Zn", "2a", 0, 0, 0], ["H", "4e", 0.0163, 0.6826, 0.653], ["H", "4e", 0.0741, 0.5961, 0.7775], ["H", "4e", 0.0876, 0.1295, 0.2352], ["H", "4e", 0.3085, 0.6392, 0.5235], ["H", "4e", 0.3178, 0.0992, 0.2091], ["H", "4e", 0.333, 0.5603, 0.4026], ["S", "4e", 0.2587, 0.6455, 0.1048], ["O", "4e", 0.0104, 0.1089, 0.8277], ["O", "4e", 0.0579, 0.6818, 0.1415], ["O", "4e", 0.1616, 0.1128, 0.1592], ["O", "4e", 0.1993, 0.5789, 0.969], ["O", "4e", 0.2941, 0.5645, 0.4972], ["O", "4e", 0.3867, 0.7373, 0.0813], ["O", "4e", 0.3971, 0.5832, 0.2332]], "relaxed_in": "r²SCAN", "starting_structure": "a calculated one from the Materials Project"}, "ground_state": {"method": "r²SCAN", "program": "dft", "energy_above_hull_meV_per_atom": 0, "band_gap_eV": 5.57, "magnetic_order": "none"}, "notes_on_the_results": {"notes": ["With 2% less and more volume (steps of 0.02 in ln V), and the shape and atoms relaxed, the pressure changes by +0.57 and −0.51 GPa, which is a bulk modulus of 27.0 GPa. Each 1% of volume changes a by 0.32%, b by 0.31% and c by 0.29%, and the angles too.", "The r²SCAN gap changes by +93 meV when squeezed and by −93 meV when stretched, so dE/d ln V is −4.64 eV and dE/dP is 172.2 meV per GPa.", "The least direct gap changes by +94 meV when squeezed and by −94 meV when stretched, so its dE/d ln V is −4.69 eV and its dE/dP is 174.0 meV per GPa."]}, "run_times": {"this_property": ["r²SCAN relaxation in a fixed cell, 9 runs (62 atoms, 63 k-points): from 21 s (2 steps) to 2.4 min (5 steps) on 16 vCPUs, summing to 10 min.", "r²SCAN single point with band energies, 3 runs (62 atoms, 12 k-points, bands at 35 k-points): 24 to 32 s each on 16 vCPUs (Intel Xeon), summing to 87 s.", "Together these used 3.2 vCPU-hours."]}}